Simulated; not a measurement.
{"formula": "CdSb2O4", "space_group": "C2/m", "property": "refractive index and optical absorption", "method": {"name": "r²SCAN+rVV10 by independent particles, moved to HSE06's gap, without excitons, local fields, phonons or spin–orbit coupling", "program": "dft", "known_error": "In our tests on 54 crystals with direct gaps over 1.2 eV, it missed the refractive index measured below the gap by 3% on average, while Abbe numbers were about a quarter too high, and absorption near the edge was often only half the measured."}, "notes": ["Local fields would lower the index and the absorption most for light polarised perpendicular to its layers. In our tests on four layered semiconductors, that index less the one within the layers was 0.2 to 0.6 too high, so a large birefringence may be half the real one, and a small one many times too small or of the wrong sign. If p, d or f levels of Sb form a band edge, spin–orbit coupling mixes them, which can brighten a weak or forbidden transition, though not one that parity forbids, and can shrink the spread between polarisations.", "The onsets share the error of HSE06's gap. In our tests on 31 oxides and halides of Zn, Cd, Ga, In, Ge, Sn or Sb, HSE06's gap was nearly always narrower than the measured one, by 0.55 eV on average.", "The remaining notes are on the crystal's structure and ground state.", "The gap in r²SCAN+rVV10 is typically 20 to 30% too narrow, by our tests."], "structure": {"cell": {"a": 19.068, "b": 4.075, "c": 5.83, "beta": 100.36}, "sites": [["Cd", "4i", 0.2464, 0, 0.2493], ["Sb", "4i", 0.0933, 0, 0.8341], ["Sb", "4i", 0.4096, 0, 0.7044], ["O", "4i", 0.0949, 0, 0.1844], ["O", "4i", 0.1959, 0, 0.8716], ["O", "4i", 0.3072, 0, 0.6102], ["O", "4i", 0.4103, 0, 0.0536]], "relaxed_in": "r²SCAN+rVV10", "starting_structure": "a guess, made by putting other elements into another crystal's structure, and relaxing or resizing it with learned potentials"}, "values": {"refractive_index_at_long_wavelengths": 2.17, "electronic_permittivity": 4.72, "refractive_index_at_589_nm": 2.26, "refractive_index_at_589_nm_by_polarisation": {"at 5° from a": 2.19, "nearly perpendicular to the ab plane": 2.24, "along b": 2.35}, "birefringence_at_long_wavelengths": 0.138, "birefringence_at_589_nm": 0.163, "abbe_number": 17, "onset_of_direct_absorption_at_1_per_μm_eV": 3.78, "onset_above_band_gap_eV": 0.41, "onset_of_direct_absorption_at_10_per_μm_eV": 4.13, "direct_absorption_at_589_nm_per_μm": 0, "efficiency_of_an_ideal_solar_cell_0.5_μm_thick_by_direct_absorption_percent": 0.5}, "ground_state": {"method": "r²SCAN+rVV10", "program": "dft", "energy_above_hull_meV_per_atom": 17, "magnetic_order": "none"}, "notes_on_the_results": {"notes": ["Every transition is moved up by 0.68 eV, which makes the least direct gap 3.49 eV, as in HSE06. The band gap in HSE06 is 3.37 eV, and without phonons nothing is absorbed between the two.", "The transition across r²SCAN+rVV10's least direct gap, at Γ, is forbidden or nearly so: its Kane energy 2|p|²/m is under 0.01 eV. The first transition at that point whose mean Kane energy is 1 eV or more lies 1.00 eV higher.", "Some polarisation reaches 1 per μm at 3.64 eV, and at 3.95 eV all of them do, a spread of 0.31 eV. The first polarisation lies at 4° from c and the last at 4° from a, 72° apart.", "Up to 10 eV, the mean ε₂, smoothed by 0.1 eV, has a peak of 5.8 at 6.1 eV.", "The remaining notes are on the crystal's structure and ground state.", "An estimate puts this formula's other structure higher. It rests on a stored DFT result in the DFT code's r²SCAN, shifted by a fit to the scale of the DFT code's r²SCAN+rVV10. Only the shift depends on a structure that a learned potential relaxed."]}, "run_times": {"this_property": ["HSE06 single point with band energies (14 atoms, 48 k-points, bands at 5 k-points): 12 s on 16 vCPUs (AMD EPYC).", "r²SCAN+rVV10 single point with independent-particle optics (14 atoms, 80 k-points, 40-point k-mesh for the optics, 121 bands, k·p interpolation between the k-points): 36 s on 4 vCPUs (AMD EPYC).", "r²SCAN+rVV10 single point with independent-particle optics (14 atoms, 80 k-points, 1 k-point for the optics, 24 empty bands): 17 s on 4 vCPUs (AMD EPYC).", "Together these used 6.7 vCPU-minutes."]}}